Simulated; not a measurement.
{"formula": "MgSc2MoO6", "space_group": "P1", "property": "band gap", "method": {"name": "HSE06, without phonons or spin–orbit coupling", "program": "dft", "known_error": "In our one test on a magnet of a 4d or 5d metal HSE06's gap was about 2 eV wider than the measured one, and in 44 magnetic insulators of 3d metals it missed by 0.7 eV on average."}, "notes": ["Those differ slightly, which adds to the error of any difference between the runs, and can by itself fail a check.", "Whether the gap is direct is judged in the zone of the magnetic cell, which is twice as large as the crystal's primitive cell and folds its bands.", "An atomic sphere holds only a third to three quarters of a 4d or 5d ion's spin.", "The remaining notes are on the crystal's structure and ground state.", "The gap in r²SCAN+U may be too narrow, but a U on Mo or W can also open a gap in a crystal that is really a metal.", "r²SCAN+U can choose the wrong magnetic order, or give one to a crystal that really has none."], "caution": "Some of these results are doubtful; see the notes after them.", "values": {"band_gap_eV": 1.97, "gap_type": "indirect", "least_direct_gap_eV": 2.02, "sizes_of_the_largest_moments_within_atomic_spheres_μB": {"Mo": 1.05}}, "structure": {"cell": {"a": 5.254, "b": 5.256, "c": 5.57, "alpha": 117.36, "beta": 90.37, "gamma": 119.53}, "sites": [["Mg", "1a", 0, 0, 0], ["Sc", "1a", 0.2052, 0.4234, 0.6326], ["Sc", "1a", 0.7142, 0.4241, 0.1383], ["Mo", "1a", 0.5073, 0.0109, 0.5181], ["O", "1a", 0.1089, 0.505, 0.3098], ["O", "1a", 0.3007, 0.1933, 0.8045], ["O", "1a", 0.3989, 0.1902, 0.3172], ["O", "1a", 0.6018, 0.91, 0.8107], ["O", "1a", 0.7853, 0.9049, 0.3196], ["O", "1a", 0.8987, 0.5106, 0.8154]], "relaxed_in": "r²SCAN+U (U = 2.7 eV on Mo)", "starting_structure": "a calculated one from the Alexandria database"}, "ground_state": {"method": "r²SCAN+U", "program": "dft", "energy_above_hull_meV_per_atom": 53, "band_gap_eV": 1.75, "magnetic_order": "antiferromagnetic"}, "notes_on_the_results": {"notes": ["HSE06 can hold up moments and open a false gap in a compound of a 4d or 5d metal that is really a metal, as many ruthenates and molybdates are."]}, "run_times": {"this_property": ["HSE06 single point with band energies (20 atoms, 32 k-points, bands at 1 k-point, spin-polarised): 83 s on 16 vCPUs (AMD EPYC).", "PBEsol+U single point, 2 runs (20 atoms, 12 k-points, spin-polarised): 11 s each on 4 vCPUs (AMD EPYC).", "PBEsol+U search for the lowest filling of the orbitals (20 atoms, 12 k-points, spin-polarised, light settings): 41 s on 4 vCPUs (AMD EPYC).", "HSE06 single point with band energies (20 atoms, 32 k-points, bands at 1 k-point, spin-polarised): 4.4 min on 16 vCPUs (AMD EPYC).", "Together these used 96 vCPU-minutes."]}}